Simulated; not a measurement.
{"fragment": "N", "formula": "N", "face": "ZrSi₂(021)", "about": "Part of a network of reactions for the thermal atomic layer deposition of ZrSi2 on itself. The slab was cut from the crystal at rev-vdW-DF2's lattice (a = 3.698, b = 14.789, c = 3.674 Å), and is 8.9 Å thick, with its lowest 56% of atoms held and Si outermost. In rev-vdW-DF2 it had the lowest surface energy, by only 2.8%, of 36 endings of 9 low-index faces that aren't polar, each in its smallest cell, at chemical potentials midway between those of the film's equilibria with its two neighbouring solids. In rev-vdW-DF2's tests of this slab with Cl, CO and an adatom, a finer k-mesh than the energies' moved an energy of adsorption by up to 0.02 eV (1.3%), a wider cell (where the site was the same) by 0.03 eV (2.3%), and more held layers by 0.10 eV (7.1%), where the percentages are of those energies' mean size. By rev-vdW-DF2's static energies this ending would take up more Si even at the film's Si-poor limit, so a lone fragment here binds to a face that would probably be partly covered.", "method": "Plane-wave PAW DFT. rev-vdW-DF2 made the structures and vibrations, from starts that learned potentials proposed, and r²SCAN+rVV10, optB88-vdW and RPBE are single points on those structures. optB88-vdW is close kin to rev-vdW-DF2, so their agreement shows little, and RPBE has no dispersion, so it binds large fragments too weakly. A star marks what is adsorbed. Each fragment is alone in its cell on a clean face, where a film that grows is crowded and rough. Energies are electronic, with no zero-point energy unless they say so. The slab is Zr18Si36, with its lowest 30 atoms held, in a cell of 0.92 nm² by 22.5 Å, with a dipole correction. Its k-mesh is 2×2 shifted for structures and 3×3 for energies, which are extrapolated from a Gaussian smearing of 0.2 eV. Each energy had a search for lower electronic states. rev-vdW-DF2's also tested for a magnet, and the other methods have spin only where it found one. Free molecules and solids were relaxed in rev-vdW-DF2 too, in cells and meshes of their own, and each method has one cutoff for them and the slab. Atoms count as bonded within 1.22 times the sum of their covalent radii plus 0.1 Å, and hollows of different stacking aren't told apart. Wavenumbers are with the slab held still, so by the reduced mass the stretch of a bond to one of its atoms is too low, by up to about half where that atom is much the lighter.", "search": "The learned potential PET-MAD relaxed 32 starts, which were made by docking it at random sites. Another learned potential relaxed 48 more starts. DFT relaxed 3 of the proposed structures.", "known_errors": ["Against 9 binding energies of H, O and small molecules on Ru, Rh and Ir, derived from measurements, the mean absolute error was 0.33 eV (29% of the mean size) in rev-vdW-DF2, 0.49 (43%) in r²SCAN+rVV10, 0.33 (29%) in optB88-vdW and 0.29 (25%) in RPBE. In rev-vdW-DF2, all of them were too strong. RPBE's error is mostly that of NH₃ and two alkanes, which it binds too weakly or not at all. In rev-vdW-DF2, 7 differences between them of over 0.2 eV (0.61 on average) were 25% off, and 100% had the right sign. So rev-vdW-DF2 missed our pass mark (0.2 eV and 25%, with differences under 50% off and 85% right in sign). Trends between faces are barely tested. No measured case had a halogen, a precursor or a large ligand, or was on Mo or a compound.", "A random 75 early fragments were searched again, about three times as hard and from another seed. In rev-vdW-DF2 that found a state over 0.1 eV lower (3% of a mean formation energy) in 6 of them, by at most 0.8 eV. The larger ones among them had had about 50 to 65 starts on PET-MAD, where later ones have 112."], "formation_energy_eV": {"reaction": "NH3(g) → N* + 1.5 H2(g)", "rev-vdW-DF2": -0.39, "r²SCAN+rVV10": -0.27, "optB88-vdW": -0.49, "RPBE": 0.07, "range": "0.56 eV, 184% of their mean size (0.22 eV without RPBE)", "signs": "differ, but only by RPBE's"}, "in_rev-vdW-DF2": {"bonded": "N to 2 Si and 2 Zr", "bonds_to_the_slab_Å": {"N1–Si(s)": [1.78, 1.78], "N1–Zr(s)": [2.27, 2.34]}, "bader_charge_e": -2.08, "work_function_eV": {"clean": 4.95, "with_it": 4.81}, "d_band_centre_of_the_bonded_atoms_when_clean_eV": 1.3, "largest_move_of_a_slab_atom_Å": 0.15, "wavenumbers_cm-1": "326 352 736", "poses_and_their_eV_above_it_on_the_structures_mesh": [["N to 2 Si and 2 Zr", 0.0], ["N to 2 Si and 2 Zr", 0.16], ["N to 1 Si and 2 Zr", 0.43]], "structure_Å": "N1 0.00 0.00 0.22; Zr(s) -1.38 0.93 -1.32; Zr(s) 1.61 -1.08 -1.10; Si(s) -0.88 -1.54 0.12; Si(s) 1.09 1.40 0.12"}, "run_times": ["a search for a fragment's poses with the learned potential PET-MAD (55 atoms): 22 s on 16 vCPUs (AMD EPYC).", "relaxations with a learned potential, and not DFT (55 atoms): 5 s on one shared H100.", "rev-vdW-DF2 relaxation of a slab, 4 runs (54 to 55 atoms): 18 to 99 s each on 16 vCPUs (AMD EPYC, Intel Xeon).", "rev-vdW-DF2 single point on a slab, with a search for lower electronic states, 3 runs (54 to 55 atoms): 11 to 236 s each on 16 vCPUs (AMD EPYC, Intel Xeon).", "r²SCAN+rVV10 single point on a slab, with a search for lower electronic states, 2 runs (54 to 55 atoms): 39 to 40 s each on 16 vCPUs (AMD EPYC).", "optB88-vdW single point on a slab, with a search for lower electronic states, 2 runs (54 to 55 atoms): 21 to 50 s each on 16 vCPUs (AMD EPYC, Intel Xeon).", "RPBE single point on a slab, with a search for lower electronic states, 2 runs (54 to 55 atoms): 12 to 20 s each on 16 vCPUs (AMD EPYC).", "rev-vdW-DF2 force constants of an adsorbate by finite differences in the DFT code (55 atoms): 110 s on 16 vCPUs (Intel Xeon)."]}